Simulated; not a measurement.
{"formula": "AgPdF4", "space_group": "C2/m", "property": "relaxed structure and formation energy", "method": {"name": "r²SCAN", "program": "dft", "known_error": "On oxides and halides in our tests, it missed measured formation enthalpies by 0.07 eV per atom and volumes by 1% on average. Its competing phases and elements may have used any of our builds. Put on one zero, their energies agreed within 0.13 meV per atom in nine of ten, but about one magnetic run in fifty ended in another state."}, "notes": ["A learned potential took the relaxation's first steps, and DFT finished it. No distortion of lower symmetry was looked for, except any that an order of spins or orbitals brings, so the crystal may be unstable against one.", "The hull is built from a list of measured and predicted phases of these elements, in the same method. Most of those were relaxed by a learned potential and then loosely by DFT, which in a few left the potential's cell as it was.", "In our tests the cohesive energies of 22 transition metals missed by 0.4 eV per atom on average, and a compound carries its elements' errors in proportion.", "A label such as F1 counts that element's sites, in the structure's order.", "The formation energy is relative to fcc Ag, fcc Pd (ferromagnetic in r²SCAN, unlike the real metal; the moments lower that metal by about 10 meV per Pd atom) and F₂ molecules.", "Its gap is called direct or indirect in the zone of the magnetic cell, which is twice as large as the crystal's primitive cell and folds its bands.", "r²SCAN can choose the wrong magnetic order, or give one to a crystal that really has none."], "caution": "Some of these results are doubtful; see the notes after them.", "values": {"formation_energy_eV_per_atom": -1.399, "energy_above_hull_meV_per_atom": 31, "cohesive_energy_eV_per_atom": 3.15, "band_gap_eV": 0.43, "gap_is_direct": false, "least_direct_gap_eV": 0.46, "density_g_per_cm3": 5.45, "volume_Å3_per_atom": 14.75, "magnetic_order": "antiferromagnetic", "kind_of_order_is_decided_in_this_method": true, "net_moment_μB_per_formula_unit": 0.0, "dimensions_of_bonding": 3, "is_polar": false, "nearest_neighbours_Å": {"Pd–F": 1.96, "Ag–F": 2.35}, "neighbours": {"Ag": "6 F (4 at 2.35 and 2 at 2.37 Å) [AgF₆ octahedron]", "Pd": "6 F (2 at 1.96, 2 at 2.02 and 2 at 2.21 Å) [PdF₆ octahedron, uneven bonds, angles 75 to 105°]", "F1": "1 Pd at 1.96 Å and 2 Ag at 2.35 Å", "F2": "2 Pd at 2.02 and 2.21 Å and 1 Ag at 2.37 Å"}, "shortest_distances_of_other_pairs_Å": {"Ag–Ag": 3.36, "Pd–Pd": 3.36, "Ag–Pd": 3.98}, "lowest_mixture_of_other_formulas": [{"formula": "Ag2PdF6", "space_group": "P4_2/mnm", "share_of_atoms": 0.75, "formation_energy_eV_per_atom": -1.435, "structure_is_from": "OQMD"}, {"formula": "PdF2", "space_group": "Pa-3", "share_of_atoms": 0.25, "formation_energy_eV_per_atom": -1.412, "structure_is_from": "the Materials Project"}], "energy_above_that_mixture_meV_per_atom": 31}, "structure": {"cell": {"a": 7.302, "b": 7.211, "c": 3.362, "beta": 91.05}, "sites": [["Ag", "2a", 0, 0, 0], ["Pd", "2d", 0, 0.5, 0.5], ["F", "4h", 0, 0.2284, 0.5], ["F", "4i", 0.324, 0, 0.0283]], "relaxed_in": "r²SCAN", "before_relaxation": {"source": "a calculated one, made by putting other elements into a structure from the Materials Project or the Crystallography Open Database and relaxing it with the learned potential PET-OMat", "space_group": "C2/m", "cell": {"a": 7.402, "b": 7.182, "c": 3.484, "beta": 95.72}, "sites": [["Ag", "2a", 0, 0, 0], ["Pd", "2d", 0, 0.5, 0.5], ["F", "4h", 0, 0.2235, 0.5], ["F", "4i", 0.323, 0, 0.021]]}}, "notes_on_the_results": {"notes": ["Through its 6 F, Ag shares edges with 2 Ag, and corners with 8 Pd. Through its 6 F, Pd shares edges with 2 Pd, and corners with 8 Ag.", "Another structure of this formula, one from Alexandria in space group P2_1/c, lies 19 meV per atom below the crystal. That structure has a formation energy of −1.418 eV per atom and 13.5 Å³ per atom, and is listed with 12 atoms in its primitive cell. On its own mesh of k-points, that structure's gap is 0.2 eV in r²SCAN (a full calculation may find another magnetic order, and a gap that differs by about 1 eV).", "The PdF₂ in the mixture lies 2 meV per atom below its usual form, which is in space group P4_2/mnm (COD 2310524).", "Without a U, the gap in r²SCAN of a compound with moments on an open d shell can be several times too narrow."]}, "run_times": {"relaxation_and_ground_state": ["r²SCAN single point, 11 runs: from 7 s (6 atoms, 128 k-points, spin-polarised, light settings) to 20 s (6 atoms, 432 k-points, spin-polarised) on 4 vCPUs (AMD EPYC), summing to 2.2 min.", "r²SCAN single point, 4 runs (24 atoms, spin-polarised, light settings): from 8 s (32 k-points) to 14 s (36 k-points) on 16 vCPUs (AMD EPYC), summing to 40 s.", "r²SCAN relaxation, 6 runs (spin-polarised): from 15 s (6 atoms, 192 k-points, 6 steps) to 22 s (12 atoms, 120 k-points, 9 steps) on 16 vCPUs (AMD EPYC), summing to 1.7 min.", "r²SCAN single point with band energies, 2 runs (12 atoms, 216 k-points, spin-polarised): 14 s (bands at 45 k-points) and 28 s (bands at 373 k-points) on 16 vCPUs (AMD EPYC).", "Together these used 57 vCPU-minutes."]}}